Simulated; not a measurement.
{"formula": "Co8MnS8", "space_group": "Fm-3m", "property": "band gap", "method": {"name": "HSE06, without phonons or spin–orbit coupling", "program": "dft", "known_error": "In our tests on 44 magnetic insulators of 3d metals, HSE06 missed the measured gap, mostly an edge of absorption, by 0.7 eV on average, and was usually too wide."}, "notes": ["The least direct gap is taken within one spin.", "HSE06's band edges were sought on its k-mesh, at points where the ground state's bands lie at or near their edges, and where its own levels pointed to a narrower gap. So a place that symmetry doesn't fix is usually taken from those bands, and is only rough.", "HSE06 can open a false gap in a magnetic chalcogenide, pnictide or intermetallic compound of V, Cr, Fe, Co or Ni that is really a metal, or make a real gap far too wide: in one of our tests three times the measured one.", "Coordinates of k are in the reciprocal axes of the conventional cell.", "The remaining notes are on the crystal's structure and ground state.", "r²SCAN can give a metal moments that are too large, or that the real one lacks, and can choose the wrong order.", "r²SCAN puts the magnetic metals Cr, Fe and Co too low in energy beside many of their compounds, so this crystal's energy above the hull may be too high."], "caution": "Some of these results are doubtful; see the notes after them.", "structure": {"cell": {"a": 10.014}, "sites": [["Co", "32f", 0.3738, 0.3738, 0.3738], ["Mn", "4a", 0, 0, 0], ["S", "8c", 0.25, 0.25, 0.25], ["S", "24e", 0.2473, 0, 0]], "relaxed_in": "r²SCAN", "starting_structure": "a guess, made by putting other elements into another crystal's structure, and relaxing or resizing it with learned potentials"}, "values": {"band_gap_eV": 0.45, "gap_type": "between opposite spins", "valence_top_at": "Γ", "conduction_bottom_at": "near k = (0.22, 0.03, 0)", "least_direct_gap_eV": 0.87, "least_direct_gap_at": "near k = (0.22, 0.08, 0.04)"}, "ground_state": {"method": "r²SCAN", "program": "dft", "energy_above_hull_meV_per_atom": 115, "band_gap_eV": 0.0, "magnetic_order": "ferrimagnetic"}, "notes_on_the_results": {"notes": ["The valence top is in the minority spin, and the conduction bottom in the other.", "At their nearest, the two edges' k-points lie 0.14 Å⁻¹ apart.", "HSE06's state is the lower of two that were found with the d or f orbitals filled differently, by 80 meV per atom.", "The moments change markedly in HSE06: one on Co is 2.06 μB, against 0.76 μB in r²SCAN.", "The remaining notes are on the crystal's structure and ground state.", "In its magnetic order, a distortion shifts atoms by up to 0.02 Å, which is averaged out in the structure that is given."]}, "run_times": {"this_property": ["HSE06 single point with band energies, 6 runs (17 atoms, 75 k-points, spin-polarised): from 3.0 min (bands at 10 k-points) to 6.0 min (bands at 17 k-points) on 16 vCPUs (AMD EPYC), summing to 26 min.", "PBEsol+U single point (17 atoms, 2×2×2 k-mesh, spin-polarised): 15 s on 4 vCPUs (AMD EPYC).", "PBEsol+U search for the lowest filling of the orbitals (17 atoms, 2×2×2 k-mesh, spin-polarised, light settings): 9.2 min on 4 vCPUs (AMD EPYC).", "PBEsol+U single point (17 atoms, 2×2×2 k-mesh, spin-polarised): 13 s on 4 vCPUs (AMD EPYC).", "Together these used 7.6 vCPU-hours."]}}